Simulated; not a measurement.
{"defect": "interstitial H", "place": "1.3 Å into the amorphous HfO₂ from interface 3, the second interface of SiO₂ with HfO₂", "stack": "HfO₂/SiO₂ on Si(001)", "series": ["interstitial H in a stack of HfO₂/SiO₂ on Si(001), by its depth at interface 3, the second interface of SiO₂ with HfO₂"], "model": "The clean cell has 289 atoms and is 10.9 × 10.9 Å in the plane. It repeats 16 Å of Si, 6 Å of amorphous SiO₂, 10 Å of amorphous HfO₂ and 6 Å of amorphous SiO₂, with no vacuum. The cell is a periodic stack of 16 Å of Si(001), at its own r²SCAN lattice in the plane, and 10 Å of amorphous HfO₂, of about 9.5 g/cm³, with 6 Å of amorphous SiO₂ between them on each side. The channel's two faces have 24 Si–O and 4 Si–H bonds, and 2 Si–Si between their own atoms. The film has just enough oxygen to close every shell. The learned potentials NEP89 and PET-MAD melted the film and cooled it over about 160 ps, with restraints that kept the faces' chosen bonds, the layers and a small dipole, and kept it from crystallising. It was chosen from several such quenches for a clean gap and a weak field in the channel, in r²SCAN. r²SCAN made and undid 24 defects in it, to let it settle, and relaxed its atoms and its period. A real interface has many local structures, and this is only one model.", "method": "Plane-wave PAW DFT in our DFT code, with waves that fade out about a cutoff of 510 eV and end at 561, the one k-point (¼, ¼, ¼) and 0.01 eV of Gaussian smearing. The meta-GGA r²SCAN and the screened hybrid HSE06 each relaxed all the atoms, at a fixed lattice. The learned potential PET-MAD, which knows no charge, relaxed 112 starts near this site and proposed 32 forms. Rough neutral single points, and then the relaxed states' orbitals, suggested which charges could be stable with the Fermi level between about -1.6 and 2.7 eV on HSE06's scale below. No charge past ±4 was tried, nor past ±2 in a cell that differs from the clean one only by an O atom or an added H. r²SCAN relaxed the likeliest forms, and some that were built by rule, with the charge +1, 0 or −1. In each charge that it held, it also relaxed any new form among the lowest two that another learned potential found from those forms and 32 or more distortions. That search had two rounds, whose starts and forms are counted together, repeats included. The second had more and other distortions, and handed up to twice as many forms to r²SCAN. HSE06 relaxed the lowest of them and further starts, with the charge +1 or −1. Each charge's lowest state was then solved again, in every functional, with a free spin and a search for lower electronic states. A charge counts only if it stays at the defect. Its periodic images are removed by this study's own solution of Komsa and Pasquarello's model, with a Gaussian charge and a fitted dipole between layers of calculated permittivity, lined up at the far atoms. As a check, HSE06 relaxed each state again in a cell of twice the area, without that search. A layer's band edges are calculated apart, in the same functional on a k-mesh, and lined up by the potential at its inner atoms. They are the bulk material's, and lack a thin layer's confinement, though a monolayer's are those of the lone sheet. A crystal's have r²SCAN's shift from spin–orbit coupling, which nothing else has, and a glass's lie in the tails of its bands. No energy has vibrations or temperature.", "known_errors": "Against 10 measured levels of dangling bonds at Si and SiC under SiO₂, HSE06 was 0.58 eV off on average (28% of the gap). That failed our check, as it did no better between like cases than predicting no change. On Si its +1/0 levels were on average 0.31 eV too low (28%), and its 0/−1 levels 0.13 eV too high (12%). On SiC those of a C adatom over a second-layer C, which may not be the measured centre, were 2.01 eV too high (62%). Against 46 measured levels of main-group defects in bulk crystals, placed in the middle of such stacks' channels, HSE06 gave a value for 43, and was 0.13 eV off on average (7% of the gap). That missed our marks, but beat predicting no change between like cases. Against 24 measured levels of transition metals placed likewise, HSE06 was 0.18 eV off on average (13% of the gap). That passed our check. Against 9 measured levels in insulators, which are less surely assigned, HSE06 gave a value for 7, and was 0.54 eV off on average (8% of the insulator's calculated gap), mostly too low. That missed our marks, but beat predicting no change between like cases. Against 36 measured valence offsets at insulators, HSE06 was 0.73 eV off on average (36% of their size), mostly too low. That missed our marks, but beat predicting no change between like cases. HSE06's isotropic hyperfine couplings were a median of 22% from 9 measured ones. That missed our marks, but beat predicting no change between like cases. This stack's HSE06 barrier for holes from Si into amorphous SiO₂, as a mean over its interfaces, is 0.61 eV (14%) under the median of 4 laboratories' measurements. This stack's HSE06 barrier for holes from amorphous HfO₂ into amorphous SiO₂, as a mean over its interfaces, is 0.54 eV (53%) under the median of 2 laboratories' measurements. This stack's HSE06 barrier for electrons from the valence edge of Si into amorphous SiO₂, as a mean over its interfaces, is 0.63 eV (15%) under the median of 2 laboratories' measurements. A 4×4 k-mesh moved r²SCAN's formation energies of seven defects by up to 0.03 eV (about 1%) in a stack on Si that is 12 Å wide, and a Si vacancy's by 0.18 eV (about 5%) in one of 11 Å. The search for forms had one round unless the method says two, and it can miss a lower one, above all in a glass. After one round, a harder search put some charge over 0.1 eV lower in r²SCAN in 18 of 70 random defects, by 0.55 eV on average (19% of those formation energies) and up to 1.3. After two, a third round did so in 8 of 50 others, by 0.47 eV on average (23% of those formation energies) and up to 1.0. A state with fewer than two unpaired electrons had our DFT code's light search for lower electronic states, and its standard one lowered none of 180 such states. In 139 defects, VASP's r²SCAN levels on the same structures differed by 0.02 eV on average (0.8% of the first layer's HSE06 gap).", "notes": ["In HSE06 these atoms have left their sites in the clean stack, by up to 1.6 Å: in charge −1, O137. The energies and levels of such a charge include that rearrangement.", "A cell of twice the area moves HSE06's energy of charge −1 by -0.22 eV, so the values aren't converged to better than that.", "The defect may have further levels in its own layer's wider gap, since a charge whose orbital lies in the bands of Si can't be kept on it here."], "conventions": "Edges, levels and orbitals count from each functional's own valence edge of Si, where that layer comes nearest to the defect. A formation energy has the Fermi level there, and exchanges atoms with H₂ molecules. Atoms keep their numbers in the clean stack. The near atoms' places count from the defect's centre, with z across the layers. Each is at its periodic image nearest that, so a bond may cross the cell's edge. An IAO charge is an atom's charge in our DFT code's intrinsic atomic orbitals. A distortion includes any shift of whole layers against each other, which so small a cell can exaggerate.", "band_edges_eV": {"HSE06": {"Si": {"valence": 0.0, "conduction": 1.13}, "amorphous HfO₂": {"valence": -3.22, "conduction": 2.33}, "amorphous SiO₂": {"valence": -3.86, "conduction": 3.62}}, "HISS": {"Si": {"valence": 0.0, "conduction": 1.41}, "amorphous HfO₂": {"valence": -3.63, "conduction": 2.72}, "amorphous SiO₂": {"valence": -4.38, "conduction": 4.17}}, "TASK": {"Si": {"valence": 0.0, "conduction": 1.0}, "amorphous HfO₂": {"valence": -2.97, "conduction": 2.35}, "amorphous SiO₂": {"valence": -3.63, "conduction": 4.87}}, "r²SCAN": {"Si": {"valence": 0.0, "conduction": 0.76}, "amorphous HfO₂": {"valence": -2.72, "conduction": 1.73}, "amorphous SiO₂": {"valence": -3.27, "conduction": 3.09}}, "G₀W₀ from HSE06, in the bulk crystal, on HSE06's scale, with no like correction to the defect's levels": {"known_error": "G₀W₀'s edges aren't shown to be better than the hybrids'. It has no vertex terms or vibrations, its gap of Si is 1.41 eV, or 26% over the 1.12 measured at room temperature, and a start from r²SCAN made seven crystals' gaps 6 to 15% narrower.", "Si": {"valence": -0.55, "conduction": 0.86}}}, "lowest held charges as the Fermi level rises through the gap of Si": {"HSE06": ["+1", "−1"], "HISS": ["+1", "−1"], "TASK": ["+1", "−1"], "r²SCAN": ["+1", "−1"]}, "charge_transition_levels": [{"charges": "+1/−1", "eV": {"HSE06": 0.4, "HISS": 0.54, "TASK": 0.09, "r²SCAN": 0.12}, "against Si": {"in the gap": ["HSE06", "HISS", "TASK", "r²SCAN"]}, "in_HSE06": {"both_charges_can_be_the_lowest": true, "mass_weighted_distortion_angstrom_root_u": 17.3, "note": "The two charges differ in their bonds, so the distortion and any relaxation energy include that rebonding, which may have a barrier.", "from the edges of Si, eV": {"over_valence": 0.4, "under_conduction": 0.73}, "from the edges of amorphous HfO₂, eV": {"over_valence": 3.62, "under_conduction": 1.94}, "from the edges of amorphous SiO₂, eV": {"over_valence": 4.26, "under_conduction": 3.22}, "eV in a cell of twice the area": 0.3}}], "charge_states": [{"charge": "+1", "formation_energy_eV": {"HSE06": -0.3, "HISS": -0.48, "r²SCAN": 0.02}, "in_HSE06": {"net_spin_moment_mu_B": 0, "atoms": [{"atom": "H290", "bonds_angstrom": {"O137": 0.976}, "iao_charge": 0.39}, {"atom": "Hf123", "bonds_angstrom": {"O265": 2.018, "O218": 2.058, "O142": 2.094, "O261": 2.115, "O270": 2.181, "O247": 2.233}, "iao_charge": 1.59, "iao_charge_in_the_clean_stack": 1.61}, {"atom": "O193", "bonds_angstrom": {"Hf174": 1.942, "Hf204": 1.981}, "bond_angles_degrees": [147.5], "iao_charge": -0.75, "iao_charge_in_the_clean_stack": -0.78}], "new_bonds_angstrom": {"Hf126–O207": 2.43, "O137–H290": 0.98, "Hf204–O227": 2.71}, "broken_bonds_angstrom": {"Hf123–O193": 3.4}, "largest_move_of_a_host_atom_angstrom": {"within 5 Å": 0.86, "beyond": 0.3}, "included_correction_for_periodic_images_eV": -0.13, "near_atoms_angstrom": {"H290": [0.0, 0.0, 0.0], "O137": [-0.67, 0.16, -0.7], "O134": [1.27, -0.56, 1.28], "O240": [1.04, -2.28, -0.65], "O219": [-1.76, -1.97, 0.18], "Si166": [1.54, -2.13, 0.89], "Hf126": [-2.76, -0.18, -0.17], "Hf204": [-0.68, -2.24, -1.5], "Hf148": [-0.59, 2.26, -1.61], "O159": [-0.32, 2.88, 0.44], "Si211": [2.23, 0.55, 2.04], "O210": [1.67, 2.02, 1.74], "O172": [1.07, 1.47, -2.62], "O188": [-2.48, 1.79, -0.92], "O267": [-1.93, 1.47, 2.08], "O193": [-0.33, -1.27, -3.19], "O192": [0.46, -2.96, 1.83], "Hf174": [0.68, 0.1, -4.11], "O270": [2.4, -0.99, -4.13], "O247": [2.0, -4.47, -2.33], "O261": [3.97, -2.73, -2.84], "Hf123": [2.33, -3.17, -4.11], "O142": [0.55, -4.22, -4.44], "O218": [3.74, -4.66, -4.29], "O265": [2.65, -3.23, -6.1]}}, "change of HSE06's formation energy in a cell of twice the area, eV": -0.02, "higher_forms_without_the_electronic_search": {"r²SCAN": [{"eV_higher": 0.18, "net_spin_moment_mu_B": 0, "new_bonds_angstrom": {"O137–H290": 0.98, "O165–Hf274": 2.31, "Hf204–O247": 2.56}, "broken_bonds_angstrom": {"O137–Hf204": 3.15}}, {"eV_higher": 0.68, "net_spin_moment_mu_B": 0, "new_bonds_angstrom": {"O210–H290": 0.97}}]}}, {"charge": "−1", "formation_energy_eV": {"HSE06": 0.5, "HISS": 0.6, "r²SCAN": 0.27}, "in_HSE06": {"net_spin_moment_mu_B": 0, "atoms": [{"atom": "H290", "bonds_angstrom": {"Hf126": 1.959, "Hf148": 2.157}, "bond_angles_degrees": [109.3], "iao_charge": -0.29}, {"atom": "O137", "bonds_angstrom": {"Hf204": 2.076, "Hf283": 2.159, "Hf174": 2.251, "Hf126": 2.754}, "bond_angles_degrees": [86.7, 88.3, 99.4, 109.3, 135.6, 144.9], "iao_charge": -0.82, "iao_charge_in_the_clean_stack": -0.8}, {"atom": "Hf148", "bonds_angstrom": {"O165": 2.041, "O188": 2.041, "O279": 2.088, "O172": 2.132, "H290": 2.157, "O159": 2.216, "O146": 2.236}, "iao_charge": 1.52, "iao_charge_in_the_clean_stack": 1.58}, {"atom": "O173", "bonds_angstrom": {"Si135": 1.61, "Hf140": 1.965}, "bond_angles_degrees": [145.8], "iao_charge": -0.85, "iao_charge_in_the_clean_stack": -0.85}, {"atom": "Hf208", "bonds_angstrom": {"O128": 2.055, "O286": 2.121, "O256": 2.146, "O125": 2.151, "O273": 2.161, "O277": 2.228, "O200": 2.264}, "iao_charge": 1.56, "iao_charge_in_the_clean_stack": 1.54}, {"atom": "Hf174", "bonds_angstrom": {"O125": 1.994, "O193": 2.006, "O172": 2.034, "O270": 2.044, "O137": 2.251}, "iao_charge": 1.6, "iao_charge_in_the_clean_stack": 1.59}, {"atom": "O263", "bonds_angstrom": {"Hf182": 2.054, "Hf274": 2.056, "Hf144": 2.074}, "bond_angles_degrees": [106.2, 107.2, 111.6], "iao_charge": -0.75, "iao_charge_in_the_clean_stack": -0.8}, {"atom": "O279", "bonds_angstrom": {"Hf274": 1.975, "Hf148": 2.088, "Hf283": 2.313}, "bond_angles_degrees": [101.4, 128.8, 129.7], "iao_charge": -0.75, "iao_charge_in_the_clean_stack": -0.81}], "new_bonds_angstrom": {"O121–Hf239": 2.66, "Hf126–H290": 1.96, "O137–Hf174": 2.25, "O137–Hf283": 2.16, "Hf148–H290": 2.16}, "broken_bonds_angstrom": {"O137–Hf148": 3.19, "O173–Hf208": 3.1, "Hf174–O263": 2.92, "Hf174–O279": 2.95, "Hf239–O273": 3.1}, "largest_move_of_a_host_atom_angstrom": {"within 5 Å": 1.57, "beyond": 0.44}, "localised_orbitals": [{"eV": -2.95, "spin": "both", "filling": 1.0, "share_on_the_near_atoms": 0.76, "largest_shares": {"H290": 0.34, "O137": 0.15, "O188": 0.06}}], "included_correction_for_periodic_images_eV": -0.18, "near_atoms_angstrom": {"H290": [-0.6, 0.48, -0.48], "O134": [1.3, -0.62, 1.5], "Hf126": [-2.45, -0.12, -0.23], "O219": [-1.58, -1.95, 0.04], "O240": [1.19, -2.28, -0.5], "Si166": [1.5, -2.15, 1.06], "Hf148": [-0.59, 2.28, -1.67], "O137": [-1.14, -0.73, -2.57], "Hf204": [-0.41, -2.4, -1.59], "O159": [-0.35, 2.94, 0.43], "Si211": [2.22, 0.58, 2.11], "O267": [-1.91, 1.42, 2.05], "O172": [1.05, 1.32, -2.65], "O210": [1.59, 2.03, 1.83], "O188": [-2.43, 1.84, -0.92], "O192": [0.32, -2.99, 1.9], "Hf174": [0.64, -0.25, -3.87], "O193": [0.7, -2.17, -3.27], "O279": [-1.59, 1.62, -3.38], "O146": [1.13, 3.69, -1.46], "Hf283": [-2.95, -0.23, -3.64], "O165": [-1.25, 4.11, -2.28], "O270": [2.55, -0.88, -4.25], "O128": [-2.43, -1.95, -4.71], "O125": [0.14, -0.44, -5.79], "O273": [-2.29, 0.44, -5.46], "O263": [0.29, 2.11, -5.55], "Hf274": [-1.7, 2.45, -5.17], "Hf208": [-1.67, -1.33, -6.52], "Hf144": [1.32, 3.89, -5.84], "O277": [-0.21, -3.01, -6.71], "Hf182": [0.41, 1.08, -7.32], "O200": [-2.68, -3.32, -6.92], "O286": [-0.59, -0.55, -8.17], "O256": [-3.41, -0.6, -7.54], "Si135": [-3.06, -3.36, -8.58], "Hf140": [-0.14, -1.88, -9.56], "O173": [-2.02, -2.44, -9.39]}}, "change of HSE06's formation energy in a cell of twice the area, eV": -0.22, "higher_forms_without_the_electronic_search": {"r²SCAN": [{"eV_higher": 0.66, "net_spin_moment_mu_B": 0, "new_bonds_angstrom": {"Hf148–H290": 1.87, "O165–Hf274": 2.22, "Hf250–H290": 2.0}, "broken_bonds_angstrom": {"Hf136–O165": 2.94}}, {"eV_higher": 0.72, "net_spin_moment_mu_B": 0, "new_bonds_angstrom": {"Hf148–H290": 1.87, "Hf250–H290": 2.02}}, {"eV_higher": 0.76, "net_spin_moment_mu_B": 0, "new_bonds_angstrom": {"Hf126–H290": 2.16, "O165–Hf274": 2.29, "Hf266–H290": 1.95}, "broken_bonds_angstrom": {"Hf136–O165": 2.97}}, {"eV_higher": 1.89, "net_spin_moment_mu_B": 0, "new_bonds_angstrom": {"Hf126–O267": 2.22, "Si181–H290": 1.46, "O209–Hf278": 2.71}, "broken_bonds_angstrom": {"O186–Hf278": 3.54, "O192–Hf266": 2.97}}, {"eV_higher": 2.01, "net_spin_moment_mu_B": 0, "new_bonds_angstrom": {"Si181–H290": 1.57, "Hf250–H290": 1.96}}]}}], "charges_tried_and_not_held": {"r²SCAN": {"0": "a hole lay in the stack's own filled states, wholly or in part"}}, "agreement_of_the_functionals": {"formation_energies_of_one_sign": "1 of 2"}, "run_times": ["r²SCAN relaxation in our DFT code, 24 runs (289 to 290 atoms): 156 to 2,902 s each on 16 vCPUs (AMD EPYC, Intel Xeon, Intel Xeon 6975P-C, Intel Xeon Platinum 8488C).", "search of the defect's forms with the learned potential PET-MAD, 2 runs (290 atoms): 673 to 711 s each on 16 vCPUs (AMD EPYC, Intel Xeon).", "r²SCAN single point with a search for lower states in our DFT code, 3 runs (289 to 290 atoms): 184 to 254 s each on 32 vCPUs (AMD EPYC).", "r²SCAN rough single points on the proposed forms in our DFT code, 8 runs (290 atoms): 197 to 466 s each on 16 vCPUs (AMD EPYC, AMD EPYC 9755, Intel Xeon, Intel Xeon 6975P-C).", "relaxations with a learned potential, and not DFT, 4 runs (290 atoms): 9 to 13 s each on one shared H100.", "HSE06 relaxation in our DFT code, 3 runs (289 to 290 atoms): 481 to 1,163 s each on 32 vCPUs (AMD EPYC, AMD EPYC 9755).", "HSE06 single point with a search for lower states in our DFT code, 3 runs (289 to 290 atoms): 72 to 75 s each on one H100.", "HISS single point with a search for lower states in our DFT code, 2 runs (290 atoms): 93 to 137 s each on one H100.", "HISS single point with a search for lower states in our DFT code (289 atoms): 100 s on one H200.", "TASK single point with a search for lower states in our DFT code, 3 runs (289 to 290 atoms): 215 to 704 s each on 32 vCPUs (AMD EPYC, Intel Xeon).", "HSE06 relaxation in our DFT code (578 atoms): 81 s on one H200.", "HSE06 relaxation in our DFT code, 2 runs (579 atoms): 94 to 98 s each on one H100."]}